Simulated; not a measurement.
{"formula": "C19H13NO", "space_group": "P-1", "property": "orbital make-up of the electronic states", "method": {"name": "r²SCAN+rVV10, with Löwdin's projections of the states", "program": "our DFT code", "known_error": "In our tests on 61 crystals, our DFT code and VASP agreed within 0.05 eV on a centre and 1 point on a share nine times in ten, but another choice of orbitals often changes a share by 10 to 60% of itself, and typically moves a centre by 0.1 eV, or by 0.3 for an early metal's d and 0.7 for a metal's p."}, "notes": ["Our DFT code projects the states on free atoms' orbitals, made orthogonal by Löwdin's method, and our own script averages over energy, so counts and shares are approximate.", "A shell's centre is the mean energy of the middle 80% of its filled states, over all its element's atoms, and its marks are the means around their 10% and 90% points. Its count includes its share of the bonds, so a formally empty shell has one too.", "Energies are from the valence-band top, and states are counted down to −12 eV. A shell may have gaps between its marks, so its centre is a mean and needn't be a level. Weight in a distant band can pull a mark far out, and the centre too.", "The shares of the highest filled and the lowest empty state are means over any states that are degenerate with them. Those within 0.3 eV can differ, since a flatter band nearby can outweigh that state.", "The rest of the states lies in shells that aren't named, such as most elements' outer s, or in no orbital, as between the atoms.", "The remaining notes are on the crystal's structure and ground state.", "In a crystal of molecules, the gap in r²SCAN+rVV10 was typically 35 to 45% narrower than by G₀W₀ in our tests."], "caution": "Some of these results are doubtful; see the notes after them.", "structure": {"cell": {"a": 8.392, "b": 8.935, "c": 9.286, "alpha": 67.39, "beta": 78.17, "gamma": 77.56}, "sites": [["C", "2i", 0.0024, 0.179, 0.2967], ["C", "2i", 0.014, 0.9542, 0.7408], ["C", "2i", 0.0362, 0.2272, 0.8132], ["C", "2i", 0.0485, 0.3643, 0.8477], ["C", "2i", 0.1143, 0.9115, 0.2798], ["C", "2i", 0.143, 0.1831, 0.3489], ["C", "2i", 0.1619, 0.9512, 0.8014], ["C", "2i", 0.1643, 0.092, 0.8433], ["C", "2i", 0.181, 0.3636, 0.9147], ["C", "2i", 0.221, 0.6321, 0.2928], ["C", "2i", 0.227, 0.5375, 0.451], ["C", "2i", 0.2596, 0.9184, 0.3289], ["C", "2i", 0.273, 0.0524, 0.3621], ["C", "2i", 0.297, 0.0951, 0.9123], ["C", "2i", 0.3058, 0.2279, 0.9494], ["C", "2i", 0.3335, 0.5925, 0.1759], ["C", "2i", 0.3497, 0.4025, 0.493], ["C", "2i", 0.4536, 0.4555, 0.2189], ["C", "2i", 0.4631, 0.3617, 0.3768], ["H", "2i", 0.047, 0.5301, 0.1771], ["H", "2i", 0.1006, 0.7218, 0.7178], ["H", "2i", 0.138, 0.5714, 0.54], ["H", "2i", 0.155, 0.2859, 0.3784], ["H", "2i", 0.1875, 0.4704, 0.9408], ["H", "2i", 0.3251, 0.6698, 0.0536], ["H", "2i", 0.3612, 0.8189, 0.3387], ["H", "2i", 0.3561, 0.3309, 0.6166], ["H", "2i", 0.3867, 0.0573, 0.3973], ["H", "2i", 0.392, -0.0114, 0.9346], ["H", "2i", 0.4067, 0.2282, 1.0055], ["H", "2i", 0.44, 0.7427, 0.5934], ["H", "2i", 0.4574, 0.5792, 0.8693], ["O", "2i", 0.2778, 0.8358, 0.8176], ["N", "2i", 0.098, 0.7751, 0.2506]], "relaxed_in": "r²SCAN+rVV10", "starting_structure": "a measured one from the Crystallography Open Database"}, "values": {"filled_shells": {"C 2p": {"electrons_per_atom": 2.8, "centre_eV": -5.16, "lower_mark_eV": -10.0, "upper_mark_eV": -1.4}, "H 1s": {"electrons_per_atom": 0.7, "centre_eV": -6.15, "lower_mark_eV": -10.2, "upper_mark_eV": -3.5}, "O 2p": {"electrons_per_atom": 4.7, "centre_eV": -3.11, "lower_mark_eV": -6.6, "upper_mark_eV": -0.7}, "N 2p": {"electrons_per_atom": 3.3, "centre_eV": -6.47, "lower_mark_eV": -11.4, "upper_mark_eV": -0.8}}, "shares_within_0.3_eV_of_the_valence_band_top_percent": {"C 2p": 67, "N 2p": 22, "O 2p": 9, "the rest": 2}, "shares_within_0.3_eV_of_the_conduction_band_bottom_percent": {"C 2p": 80, "O 2p": 12, "N 2p": 4, "the rest": 4}, "shares_of_the_highest_filled_state_percent": {"C 2p": 71, "N 2p": 21, "O 2p": 6, "the rest": 2}, "shares_of_the_lowest_empty_state_percent": {"C 2p": 78, "O 2p": 13, "N 2p": 4, "the rest": 4}}, "ground_state": {"method": "r²SCAN+rVV10", "program": "our DFT code", "energy_above_hull_meV_per_atom": 178, "magnetic_order": "none"}, "notes_on_the_results": {"notes": ["What a shell has below the lowest energy that is counted, as in the 2s bands of N, O and F, is left out, so its count can be short. That limit may run through a band here, so the marks and centres of C 2p, H 1s and N 2p may depend on it.", "The remaining notes are on the crystal's structure and ground state.", "Its volume ends 7% smaller than in the measured structure from which it began. The calculation leaves out thermal and zero-point expansion."]}, "run_times": {"this_property": ["Our DFT code, r²SCAN+rVV10 single point with density of states (68 atoms, 3×3×3 k-mesh, 7×7×7 k-mesh for the density of states): 4.2 min on 16 vCPUs (Intel Xeon)."]}}